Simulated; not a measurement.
{"formula": "Zr3PN6", "space_group": "Cmc2_1", "property": "electric field gradients and quadrupole couplings", "method": {"name": "r²SCAN", "program": "dft", "known_error": "In our tests on 74 crystals, 83 quadrupole couplings of various elements lay typically 10% from the measured ones, and within 25% four times in five, though small ones can be far off."}, "notes": ["The gradients are for atoms at rest. Vzz is the tensor's principal value of largest size. A coupling is the size of eQVzz/h, for the isotope's tabulated quadrupole moment Q (Stone, IAEA, INDC(NDS)-0833, 2021). A site's number counts its element's sites in the structure's order."], "caution": "Some of these results are doubtful; see the notes after them.", "values": {"sites": {"Zr1": {"Vzz_1e21_V_per_m2": 3.07, "asymmetry": 0.73, "isotope": "91Zr", "quadrupole_coupling_size_MHz": 13.0, "highest_NQR_line_MHz": 3.61}, "Zr2": {"Vzz_1e21_V_per_m2": -10.4, "asymmetry": 0.64, "isotope": "91Zr", "quadrupole_coupling_size_MHz": 44.2, "highest_NQR_line_MHz": 12.4}, "P": {"Vzz_1e21_V_per_m2": -0.97, "asymmetry": 0.3}, "N1": {"Vzz_1e21_V_per_m2": 3.33, "asymmetry": 0.28, "Vzz_axis": "towards a neighbouring P", "isotope": "14N", "quadrupole_coupling_size_MHz": 1.65, "highest_NQR_line_MHz": 1.35}, "N2": {"Vzz_1e21_V_per_m2": 1.44, "asymmetry": 0.15, "Vzz_axis": "towards a neighbouring P", "isotope": "14N", "quadrupole_coupling_size_MHz": 0.71, "highest_NQR_line_MHz": 0.559}, "N3": {"Vzz_1e21_V_per_m2": 2.22, "asymmetry": 0.1, "Vzz_axis": "towards a neighbouring P", "isotope": "14N", "quadrupole_coupling_size_MHz": 1.1, "highest_NQR_line_MHz": 0.851}, "N4": {"Vzz_1e21_V_per_m2": 6.52, "asymmetry": 0.25, "Vzz_axis": "along c", "isotope": "14N", "quadrupole_coupling_size_MHz": 3.22, "highest_NQR_line_MHz": 2.62}}}, "structure": {"cell": {"a": 8.681, "b": 10.865, "c": 4.92}, "sites": [["Zr", "4a", 0, 0.1071, 0], ["Zr", "8b", 0.1873, 0.392, 0.048], ["P", "4a", 0, 0.3039, 0.5939], ["N", "4a", 0, 0.2897, 0.2663], ["N", "4a", 0, 0.4457, 0.7194], ["N", "8b", 0.1504, 0.2399, 0.7408], ["N", "8b", 0.1601, 0.0111, 0.2861]], "relaxed_in": "r²SCAN", "starting_structure": "a calculated one from the Alexandria database"}, "ground_state": {"method": "r²SCAN", "program": "dft", "energy_above_hull_meV_per_atom": 72, "magnetic_order": "none"}, "notes_on_the_results": {"notes": ["By Löwdin's projections, N1's p orbital along the axis of Vzz holds 1.36 electrons, and the two across it 1.54 each on average; N3's p orbital along the axis of Vzz holds 1.39 electrons, and the two across it 1.51 each on average; N4's p orbital along the axis of Vzz holds 1.18 electrons, and the two across it 1.48 each on average. These counts move charge from anions to cations, so they compare only between sites with like neighbours, and to about 0.03 electron. In our tests such counts followed large changes of a gradient, but not always those of about 10%.", "At Zr1, Zr2 and P, a coarser mesh of k-points may change the gradient by up to a quarter, or by 0.04 × 10²¹ V/m² where it is small."]}, "run_times": {"this_property": ["r²SCAN single point with electric field gradients, 2 runs (20 atoms): 15 s (360 k-points) and 27 s (900 k-points) on 16 vCPUs (AMD EPYC).", "r²SCAN single point (20 atoms, 360 k-points): 25 s on 16 vCPUs (AMD EPYC).", "Together these used 18 vCPU-minutes."]}}